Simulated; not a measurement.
{"formula": "B6P", "space_group": "R-3m", "property": "spin–orbit splittings at the band edges", "method": {"name": "r²SCAN with spin–orbit coupling", "program": "dft", "known_error": "In our tests on 11 semiconductors with no atom heavier than tellurium, r²SCAN's split-off energies were typically 5% under the measured ones (in Carrier and Wei, arXiv:cond-mat/0403409), while its gaps are usually too narrow, and its spin splittings have had only one test against measurement (Sakano et al., arXiv:1205.3005)."}, "notes": ["The bands, and so the gap, were made self-consistent with spin–orbit coupling, with no atom moved.", "The crystal has an inversion, which with time reversal keeps every level twofold, so no band's spins are split.", "Coordinates of k are in the reciprocal axes of the conventional cell.", "The remaining notes are on the crystal's structure and ground state.", "The gap in r²SCAN is typically 20 to 30% too narrow, by our tests."], "values": {"r²SCAN_gap_without_the_coupling_eV": 2.67, "r²SCAN_gap_with_the_coupling_eV": 2.67, "valence_top_at": "zone-boundary point k = (0, 0, 1.5)", "conduction_bottom_at": "zone-boundary point k = (0.5, 0, 0.5)", "valence_spin_splitting_meV": 0, "valence_spin_splitting_coefficient_α_eV_Å": 0, "conduction_spin_splitting_meV": 0, "conduction_spin_splitting_coefficient_α_eV_Å": 0}, "measured": ["The measured band gap is 3.35 eV, at an unstated temperature, taken here to be of the form with space group R-3m (quoted by Frye et al., Journal of Vacuum Science & Technology A, 2015).", "A measured gap includes the effects of vibrations and of spin–orbit coupling, which usually narrow it, and an optical one is lower again by the exciton's binding. Where the gap is indirect, a value that isn't said to be direct or indirect may be the lowest direct gap.", "Measured: band gap 3.4 eV (rhombohedral, 298 K, indirect).", "Measured: band gap 3.3 eV (boron carbide type, 300 K, indirect, E perpendicular to c, optical absorption)."], "structure": {"cell": {"a": 5.98, "c": 11.829}, "sites": [["B", "18h", 0.1046, 0.8954, 0.3826], ["B", "18h", 0.1555, 0.8445, 0.5284], ["P", "6c", 0, 0, 0.0948]], "relaxed_in": "r²SCAN", "starting_structure": "a calculated one from the Materials Project"}, "ground_state": {"method": "r²SCAN", "program": "dft", "energy_above_hull_meV_per_atom": 0, "magnetic_order": "none"}, "notes_on_the_results": {"notes": ["Without the coupling, neither edge is a threefold level that lies clear of the other bands, so no split-off energy is given."]}, "run_times": {"this_property": ["r²SCAN+SOC single point with band energies (14 atoms, 80 k-points, with a search for the band edges): 29 s on 16 vCPUs (Intel Xeon)."]}}